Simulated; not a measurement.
{"formula": "Mn2Co6C", "space_group": "Fm-3m", "property": "magnetocrystalline anisotropy and orbital moments", "method": {"name": "r²SCAN with spin–orbit coupling, by second variation with a local stand-in for r²SCAN's exchange–correlation kernel in the spins' response", "program": "dft", "known_error": "We haven't tested its orbital moments against measurements."}, "notes": ["Orbital moments are means over a site's atoms, within atomic spheres, in second variation, and positive where parallel to the atom's spin.", "The finest k-mesh has 432 points, with 64 empty bands and a smearing of 0.1 eV.", "The remaining notes are on the crystal's structure and ground state.", "r²SCAN puts the magnetic metals Cr, Fe and Co too low in energy beside many of their compounds, so one that has been made can seem unstable, most of all where that element is among its competing phases.", "r²SCAN can give a metal moments that are too large, or that the real one lacks, and can choose the wrong order."], "values": {"anisotropy_constant_MJ_per_m3": null, "spin_magnetisation_T": 1.72, "orbital_moments_μB": {"spins along a": {"Mn": 0.007, "Co": 0.069}}}, "structure": {"cell": {"a": 7.263}, "sites": [["Mn", "8c", 0.25, 0.25, 0.25], ["Co", "24e", 0.2576, 0, 0], ["C", "4a", 0, 0, 0]], "relaxed_in": "r²SCAN", "starting_structure": "a calculated one from the Alexandria database"}, "ground_state": {"method": "r²SCAN", "program": "dft", "energy_above_hull_meV_per_atom": 180, "magnetic_order": "ferromagnetic"}, "notes_on_the_results": {"notes": ["Spin–orbit coupling is added to the collinear state by second variation. In r²SCAN the spin moments within atomic spheres are Mn 3.54, Co 1.23, C −0.11 μB.", "The crystal and its order are cubic, so to second order in the coupling no direction is favoured. The fourth-order constant that is left isn't calculated. In a metal it is usually some hundredths of a MJ/m³, but can be much more where an atom has a large orbital moment.", "The remaining notes are on the crystal's structure and ground state.", "The search of magnetic orders also led to another form, with space group I4/mmm and 10.82 Å³ per atom, which is 12 meV per atom lower, and which the energy above the hull doesn't count."]}, "run_times": {"this_property": ["r²SCAN single point with force-theorem magnetic anisotropy (9 atoms, 432 k-points, spin-polarised): 39 s on 4 vCPUs (AMD EPYC)."]}}